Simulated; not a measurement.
{"property": "energy of a planar fault", "host": "Sc", "host_structure": "hcp", "fault": "I2 stacking fault on (0 0 0 1)", "series": ["The I2 stacking fault on (0 0 0 1) in hcp crystals", "Planar faults in hcp Sc"], "definition": "The energy is the excess over the perfect crystal, for each unit of the fault's area.", "method": "r²SCAN, with plane waves and PAW, in a periodic cell of 10 atoms with no vacuum, and one fault in its 26 Å. The stacking defines the structure, so none was searched for. The atoms and the cell relaxed along the normal, keeping the threefold symmetry. The plane waves faded out smoothly about a cutoff of 330 eV, with Gaussian smearing of 0.2 eV, and energies are taken to zero width. It was relaxed on 18×18×3 (generalised) k-points, and its energy is on 33×33×6 (generalised). r²SCAN gives the perfect crystal a moment of up to 0.64 μB an atom, though it isn't a magnet, so every run was without spin. PBEsol, RPBE and LDA repeated it as single points on r²SCAN's structures, at 300, 300 and 300 eV. The structures were scaled by 0.983 for PBEsol, 1.009 for RPBE and 0.967 for LDA, which brings the pure host to that functional's own volume. There is no spin–orbit coupling, and no vibration or temperature. Neighbours are listed out to 3.95 Å, or to 1.22 times the nearest one's distance if that is more.", "known_errors": "Against measured intrinsic faults in eight fcc metals, three of them from compilations, the median error was 7% (11 mJ/m²) in r²SCAN, 9% in PBEsol and 21% in RPBE. Other stackings weren't checked, nor any hcp metal but Co. Cells half as long again moved 14 faults' energies by 1.2 mJ/m² (0.5%) on average, and at most by 9 (2.5%). A metal's expansion is an estimate, corrected by the finer mesh's stress and a guessed stiffness, and can differ by 0.05 Å from its relaxed structure's.", "fault_energy_mJ_per_m2": {"r2SCAN": 193, "PBEsol": 168, "RPBE": 165, "LDA": 148}, "agreement": "The methods agree on the sign. They span 45, or 27% of their mean size.", "at_the_fault_r2SCAN": {"energy_for_each_cell_of_the_plane_meV": 115.9, "area_of_that_cell_ang2": 9.6, "on_the_coarser_mesh_mJ_per_m2": 194, "expansion_along_the_normal_ang": 0.11, "before_relaxing_mJ_per_m2": 205, "layers_by_cubic_or_hexagonal_stacking": "hhhhcchhhh", "nearest_inequivalent_atoms": [{"element": "Sc", "height_ang": -3.97, "stacking": "hexagonal", "neighbours_ang": "3 Sc at 3.223, 3 Sc at 3.256, 6 Sc at 3.329"}, {"element": "Sc", "height_ang": -1.34, "stacking": "cubic", "neighbours_ang": "3 Sc at 3.256, 3 Sc at 3.299, 6 Sc at 3.329"}]}, "perfect_crystal_r2SCAN": {"space_group": "P6_3/mmc (194)", "unstrained_cell_to_which_the_indices_refer": {"a_ang": 3.329, "b_ang": 3.329, "c_ang": 5.202, "alpha": 90.0, "beta": 90.0, "gamma": 120.0}, "bulk_modulus_at_fixed_shape_and_sites_GPa": 55, "atoms": [{"element": "Sc", "neighbours_ang": "6 Sc at 3.234, 6 Sc at 3.329"}]}, "structure_r2SCAN": {"space_group": "R-3m (166)", "cell_ang": [[3.329, 0.0, 0.0], [1.664, 2.883, 0.0], [-1.664, -0.961, 26.122]], "atoms_ang": ["Sc 0.000 0.000 -0.056", "Sc 3.329 1.922 2.546", "Sc 0.000 0.000 5.149", "Sc 3.329 1.922 7.736", "Sc 0.000 0.000 10.364", "Sc 1.664 0.961 13.046", "Sc 3.329 1.922 15.675", "Sc 1.664 0.961 18.262", "Sc 3.329 1.922 20.864", "Sc 1.664 0.961 23.466"]}, "run_times": ["r²SCAN relaxation of the perfect crystal, in the DFT code (2 atoms): 36 s on 8 vCPUs (AMD EPYC).", "r²SCAN relaxation of a fault, with single points of it and of the perfect crystal, in the DFT code (10 atoms): 72 s on 16 vCPUs (AMD EPYC).", "PBEsol search for the perfect crystal's volume, in the DFT code (2 atoms): 21 s on 8 vCPUs (Intel Xeon).", "PBEsol single points on r²SCAN's structures, in the DFT code (10 atoms): 14 s on 16 vCPUs (AMD EPYC).", "RPBE search for the perfect crystal's volume, in the DFT code (2 atoms): 21 s on 8 vCPUs (Intel Xeon).", "RPBE single points on r²SCAN's structures, in the DFT code (10 atoms): 41 s on 16 vCPUs (Intel Xeon).", "LDA search for the perfect crystal's volume, in the DFT code (2 atoms): 22 s on 8 vCPUs (Intel Xeon).", "LDA single points on r²SCAN's structures, in the DFT code (10 atoms): 20 s on 16 vCPUs (Intel Xeon)."]}